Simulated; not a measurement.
{"formula": "Sr2Ag5Ga5", "space_group": "Pmmm", "property": "relaxed structure and formation energy", "method": {"name": "r²SCAN", "program": "dft", "known_error": "On alloys and other crystals with few anions or none in our tests, it missed measured formation enthalpies by 0.05 eV per atom and volumes by 1.5% on average. Its competing phases and elements may have used any of our builds. Put on one zero, their energies agreed within 0.13 meV per atom in nine of ten, but about one magnetic run in fifty ended in another state."}, "notes": ["A learned potential took the relaxation's first steps, and DFT finished it. No distortion of lower symmetry was looked for, except any that an order of spins or orbitals brings, so the crystal may be unstable against one.", "The hull is built from a list of measured and predicted phases of these elements, in the same method. Most of those were relaxed by a learned potential and then loosely by DFT, which in a few left the potential's cell as it was.", "In our tests the cohesive energies of 22 transition metals missed by 0.4 eV per atom on average, and a compound carries its elements' errors in proportion.", "The states at the Fermi level are averaged over about 0.1 eV.", "A label such as Sr1 counts that element's sites, in the structure's order.", "The formation energy is relative to fcc Sr (ferromagnetic in r²SCAN, unlike the real metal; the moments lower that metal by about 8 meV per Sr atom), fcc Ag and α-Ga.", "Our list of phases has no other structure of this formula, so none was compared."], "structure": {"cell": {"a": 4.477, "b": 5.525, "c": 9.847}, "sites": [["Sr", "1a", 0, 0, 0], ["Sr", "1g", 0, 0.5, 0.5], ["Ag", "1d", 0.5, 0, 0.5], ["Ag", "2q", 0, 0, 0.3206], ["Ag", "2r", 0, 0.5, 0.1656], ["Ga", "1f", 0.5, 0.5, 0], ["Ga", "4v", 0.5, 0.2522, 0.2527]], "relaxed_in": "r²SCAN", "before_relaxation": {"source": "a calculated one from the Alexandria database", "space_group": "Pmmm", "cell": {"a": 4.499, "b": 5.635, "c": 9.957}, "sites": [["Sr", "1a", 0, 0, 0], ["Sr", "1g", 0, 0.5, 0.5], ["Ag", "1d", 0.5, 0, 0.5], ["Ag", "2q", 0, 0, 0.3222], ["Ag", "2r", 0, 0.5, 0.1665], ["Ga", "1f", 0.5, 0.5, 0], ["Ga", "4v", 0.5, 0.2531, 0.2522]]}}, "values": {"formation_energy_eV_per_atom": -0.278, "energy_above_hull_meV_per_atom": 51, "cohesive_energy_eV_per_atom": 2.96, "band_gap_eV": 0.0, "states_at_fermi_level_per_eV_per_atom": 0.35, "unenhanced_sommerfeld_coefficient_mJ_per_K2_per_mol_of_atoms": 0.82, "density_g_per_cm3": 7.25, "volume_Å3_per_atom": 20.3, "magnetic_order": "none", "dimensions_of_bonding": 3, "is_polar": false, "nearest_neighbours_Å": {"Ag–Ga": 2.72, "Sr–Ag": 3.16}, "neighbours": {"Sr1": "6 Ag (2 at 3.16 and 4 at 3.21 Å) and 12 Ga (4 at 3.56 and 8 at 3.63 Å)", "Sr2": "10 Ag (4 at 3.28, 2 at 3.29 and 4 at 3.56 Å) and 8 Ga at 3.58 Å", "Ag1": "4 Ga at 2.81 Å, 4 Ag at 2.85 Å and 4 Sr at 3.56 Å [distorted icosahedron]", "Ag2": "4 Ga at 2.72 Å, 4 Ag (2 at 2.85 and 2 at 3.16 Å) and 3 Sr (1 at 3.16 and 2 at 3.28 Å)", "Ag3": "6 Ga (4 at 2.76 and 2 at 2.77 Å), 3 Ag (2 at 3.16 and 1 at 3.26 Å) and 3 Sr (2 at 3.21 and 1 at 3.29 Å)", "Ga1": "4 Ag at 2.77 Å, 4 Ga at 2.84 Å and 4 Sr at 3.56 Å [distorted icosahedron]", "Ga2": "5 Ag (2 at 2.72, 2 at 2.76 and 1 at 2.81 Å), 3 Ga (1 at 2.74, 1 at 2.79 and 1 at 2.84 Å) and 4 Sr (2 at 3.58 and 2 at 3.63 Å) [icosahedron]"}, "lowest_mixture_of_other_formulas": [{"formula": "SrAgGa3", "space_group": "I-4m2", "share_of_atoms": 0.417, "formation_energy_eV_per_atom": -0.428, "structure_is_by_analogy": true}, {"formula": "Ag", "share_of_atoms": 0.333}, {"formula": "SrGa2", "space_group": "P6/mmm", "share_of_atoms": 0.25, "formation_energy_eV_per_atom": -0.602, "structure_is_from": "the Materials Project"}], "energy_above_that_mixture_meV_per_atom": 51}, "notes_on_the_results": {"notes": ["The relaxed crystal is itself among the listed phases, one built by analogy with a form of Sr₂Ag₅Al₅.", "No lower state came from starting with parallel spins."]}, "run_times": {"relaxation_and_ground_state": ["The learned potential PET-MAD, first guess at the structure, which DFT may not use (12 atoms): 14 s on 4 vCPUs (AMD EPYC).", "r²SCAN single point, 5 runs (12 atoms): from 15 s (144 k-points, light settings) to 71 s (144 k-points, spin-polarised, light settings) on 4 vCPUs, summing to 2.8 min.", "r²SCAN relaxation, 2 runs (12 atoms, 4 steps): 9 s (168 k-points) and 19 s (360 k-points) on 16 vCPUs (AMD EPYC).", "r²SCAN single point with band energies (12 atoms, 180 k-points, bands at 192 k-points): 15 s on 16 vCPUs (AMD EPYC).", "Together these used 24 vCPU-minutes."]}}